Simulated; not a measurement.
{"formula": "MgCdGe2P4", "space_group": "I-4", "property": "surface energy and band edges", "of": {"face": "(0 0 1)", "terminations": ["2 P, with MgGe at 1.32 Å beneath it as cut", "CdGe, with 2 P at 1.36 Å beneath it as cut"]}, "method": {"name": "r²SCAN on a slab", "program": "dft"}, "notes": ["The cut breaks 6.0 Cd–P (2.57 Å) and 6.0 Ge–P (2.33 Å) bonds per nm², for the two new faces together.", "The slab's two sides differ, so its energy and stress are their means, and any pair of numbers is in the order of the terminations.", "The slab is bare and stoichiometric. A learned potential (PET-OMat) chose its cut.", "The remaining notes are on the crystal's structure and ground state.", "The gap in r²SCAN is typically 20 to 30% too narrow, by our tests."], "caution": "Some of these results are doubtful; see the notes after them.", "structure": {"cell": {"a": 5.76, "c": 10.725}, "sites": [["Mg", "2a", 0, 0, 0], ["Cd", "2c", 0, 0.5, 0.25], ["Ge", "2b", 0, 0, 0.5], ["Ge", "2d", 0, 0.5, 0.75], ["P", "8g", 0.218, 0.2529, 0.6233]], "relaxed_in": "r²SCAN", "starting_structure": "a calculated one from the Open Quantum Materials Database", "slab": {"atoms": 32, "thickness_A": 21.4, "surface_cell": {"a": 5.76, "b": 5.76, "gamma": 90.0}}}, "values": {"mean_surface_energy_J_per_m2": null, "ionisation_energy_eV": null, "electron_affinity_eV": null}, "ground_state": {"method": "r²SCAN", "program": "dft", "energy_above_hull_meV_per_atom": 0, "magnetic_order": "none"}, "notes_on_the_results": {"notes": ["As cut, the slab has an electric field inside, from a polar cut or from charge that passes between its sides, and it wasn't relaxed. Another termination of this face needn't have one. Such a field tilts a slab's levels, and makes its energy depend on its thickness. So its figures are unreliable, and none is given as a value."], "on_the_method": {"known_error": "None applies, since it gives no value."}}, "run_times": {"this_property": ["The learned potential PET-OMat, first guess at the structure, which DFT may not use (8 atoms): 9 s on 4 vCPUs (Intel Xeon).", "The learned potential PET-OMat, screening and relaxations of candidate slabs, 3 runs (at most 128 atoms): from 72 s (1 face) to 6.4 min (14 faces) on 16 vCPUs (AMD EPYC), summing to 9.1 min.", "r²SCAN single point, 25 runs: from 14 s (16 atoms, 105 k-points) to 3.6 min (64 atoms, 54 k-points, cell with vacuum) on 16 vCPUs (AMD EPYC), summing to 21 min.", "r²SCAN single point, 10 runs: from 10 s (8 atoms, 60 k-points) to 44 s (16 atoms, 105 k-points) on 4 vCPUs, summing to 3.8 min.", "r²SCAN relaxation in a fixed cell, 7 runs (cell with vacuum): from 16 s (24 atoms, 9 k-points, 6 steps) to 2.0 min (64 atoms, 12 k-points, 7 steps) on 16 vCPUs (AMD EPYC), summing to 6.1 min.", "r²SCAN relaxation in a fixed cell (48 atoms, 6 k-points, cell with vacuum, 7 steps): 2.8 min on 4 vCPUs (Intel Xeon 6975P-C).", "r²SCAN single point with band energies, 4 runs (cell with vacuum): from 44 s (40 atoms, 9 k-points, bands at 20 k-points) to 2.4 min (64 atoms, 15 k-points, bands at 22 k-points) on 16 vCPUs (AMD EPYC), summing to 6.8 min.", "r²SCAN single point with band energies (8 atoms, 4×4×4 k-mesh, bands at 1 k-point): 6 s on 4 vCPUs (AMD EPYC).", "HSE06 single point with band energies (8 atoms, 4×4×4 k-mesh, bands at 2 k-points): 26 s on 16 vCPUs (Intel Xeon).", "HSE06 single point, 4 runs (cell with vacuum): from 2.2 min (24 atoms, 4 k-points) to 33 min (48 atoms, 6 k-points) on 16 vCPUs (AMD EPYC), summing to 85 min.", "Together these used 35 vCPU-hours.", "These runs were for 6 cuts of its faces together."]}}